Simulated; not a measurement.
{"formula": "BaCu2S2", "space_group": "I4_1/amd", "property": "elastic stiffness", "method": {"name": "r²SCAN, from the stresses under strains of about 1% with the atoms relaxed, at 0 K", "program": "dft", "known_error": "In our tests of r²SCAN on semiconductors and insulators without moments, the bulk modulus was typically 6% from the measured one (167 crystals), and the shear modulus 4%, mostly too high (57)."}, "notes": ["The constants are the independent ones, in Voigt's notation, with x along a and y in the plane of a and b.", "The first three moduli are a polycrystal's, as Hill's means of Reuss's and Voigt's bounds, and they give the sound speeds and the Debye temperature. The hydrostatic bulk modulus is a single crystal's, in the limit of zero pressure. The minimum conductivity is Cahill's estimate of what vibrations alone would carry in the same solid fully disordered, at high temperature, and isn't the crystal's.", "An elastically stable crystal can still have unstable vibrations.", "The remaining notes are on the crystal's structure and ground state.", "r²SCAN puts Cu's and Ag's filled d levels too high, so such a compound's gap is typically 0.6 to 1.1 eV too narrow, and can close."], "caution": "Some of these results are doubtful; see the notes after them.", "values": {"bulk_modulus_GPa": 41.7, "shear_modulus_GPa": 12.5, "young_modulus_GPa": 34.1, "poisson_ratio": 0.36, "elastically_stable": true, "elastic_constants_GPa": {"C11": 72.3, "C12": 13.2, "C13": 29.8, "C33": 95.8, "C44": 7.1, "C66": 6.4}, "density_g_per_cm3": 4.36, "hydrostatic_bulk_modulus_GPa": 40.6, "bulk_modulus_bounds_GPa": [40.6, 42.9], "shear_modulus_bounds_GPa": [9.7, 15.3], "universal_anisotropy_index": 2.9, "bulk_over_shear_modulus": 3.34, "young_moduli_along_x_y_z_GPa": [62.8, 62.8, 75.0], "linear_compressibilities_along_x_y_z_per_TPa": [10.3, 10.3, 4.04], "longitudinal_sound_speed_km_per_s": 3.66, "transverse_sound_speed_km_per_s": 1.69, "mean_sound_speed_km_per_s": 1.91, "debye_temperature_K": 194, "minimum_lattice_thermal_conductivity_W_per_m_K": 0.46}, "structure": {"origin_choice": 2, "cell": {"a": 6.396, "c": 12.222}, "sites": [["Ba", "4a", 0, 0.75, 0.125], ["Cu", "8d", 0, 0, 0.5], ["S", "8e", 0, 0.25, 0.1337]], "relaxed_in": "r²SCAN", "starting_structure": "a guess, made by putting other elements into another crystal's structure, and relaxing or resizing it with learned potentials"}, "ground_state": {"method": "r²SCAN", "program": "dft", "energy_above_hull_meV_per_atom": 49, "magnetic_order": "none"}, "notes_on_the_results": {"notes": ["The crystal is so anisotropic that its polycrystal's shear modulus, and what follows from that, is only a rough guide.", "The remaining notes are on the crystal's structure and ground state.", "The crystal lies 49 meV per atom above another structure of this formula, one from our own calculations in space group P2_1/c.", "Another structure of this formula, a measured one (COD 1521193) in space group Pnma, lies 39 meV per atom below the crystal."]}, "run_times": {"this_property": ["r²SCAN relaxation in a fixed cell for the elastic constants, 2 runs (10 atoms, 75 k-points, 4 steps): 10 to 11 s each on 16 vCPUs (AMD EPYC).", "r²SCAN relaxation in a fixed cell for the elastic constants, 3 runs (10 atoms, 75 k-points): from 5 s (1 step) to 12 s (3 steps) on 4 vCPUs (AMD EPYC), summing to 28 s.", "Together these used 7.5 vCPU-minutes."]}}